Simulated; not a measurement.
{"formula": "BaY2Si3O10", "space_group": "P2_1/m", "property": "relaxed structure and formation energy", "method": {"name": "r²SCAN", "program": "dft", "known_error": "On oxides and halides in our tests, it missed measured formation enthalpies by 0.07 eV per atom and volumes by 1% on average. Its competing phases and elements may have used any of our builds. Put on one zero, their energies agreed within 0.13 meV per atom in nine of ten, but about one magnetic run in fifty ended in another state."}, "notes": ["A learned potential took the relaxation's first steps, and DFT finished it. No distortion of lower symmetry was looked for, except any that an order of spins or orbitals brings, so the crystal may be unstable against one.", "The hull is built from a list of measured and predicted phases of these elements, in the same method. Most of those were relaxed by a learned potential and then loosely by DFT, which in a few left the potential's cell as it was.", "In our tests the cohesive energies of 22 transition metals missed by 0.4 eV per atom on average, and a compound carries its elements' errors in proportion.", "A label such as Si1 counts that element's sites, in the structure's order.", "The formation energy is relative to bcc Ba, hcp Y (ferromagnetic in r²SCAN, unlike the real metal; the moments lower that metal by about 40 meV per Y atom), diamond Si and O₂ molecules.", "Our list of phases has no other structure of this formula, so none was compared.", "The gap in r²SCAN is typically 20 to 30% too narrow, by our tests."], "values": {"formation_energy_eV_per_atom": -3.441, "energy_above_hull_meV_per_atom": 0, "cohesive_energy_eV_per_atom": 6.73, "band_gap_eV": 5.63, "gap_is_direct": false, "least_direct_gap_eV": 5.65, "density_g_per_cm3": 4.27, "volume_Å3_per_atom": 13.59, "magnetic_order": "none", "dimensions_of_bonding": 3, "is_polar": false, "nearest_neighbours_Å": {"Si–O": 1.61, "Y–O": 2.2, "Ba–O": 2.7}, "neighbours": {"Ba": "12 O (8 at 2.70 to 3.06 and 4 at 3.49 to 3.57 Å) and 1 Si at 3.48 Å [1 more O at 4.11 Å]", "Y": "6 O at 2.20 to 2.36 Å", "Si1 and Si2": "4 O at 1.61 to 1.68 Å [SiO₄ tetrahedron, angles 106 to 115°]", "O1 and O2": "1 Si at 1.61 to 1.62 Å, 2 Y at 2.30 to 2.36 Å and 1 Ba at 2.86 to 2.97 Å", "O3": "1 Si at 1.64 Å, 2 Y at 2.28 and 2.30 Å and 1 Ba at 3.49 Å", "O4 and O5": "1 Si at 1.61 Å, 1 Y at 2.20 to 2.21 Å and 1 Ba at 2.70 to 2.82 Å", "O6": "2 Si at 1.64 and 1.68 Å (136° apart) and 1 Ba at 3.06 Å"}, "shortest_distances_of_other_pairs_Å": {"Si–Si": 3.08, "Y–Si": 3.41, "Y–Y": 3.56, "Ba–Y": 3.88}, "lowest_mixture_of_other_formulas": [{"formula": "BaY4Si5O17", "space_group": "P2_1/m", "share_of_atoms": 0.844, "formation_energy_eV_per_atom": -3.467, "structure_is_from": "the Materials Project"}, {"formula": "BaSiO3", "space_group": "C2/c", "share_of_atoms": 0.156, "formation_energy_eV_per_atom": -3.243, "structure_is_from": "the Materials Project"}], "energy_above_that_mixture_meV_per_atom": -9}, "measured": ["Measured at an unlisted temperature: a = 5.399 Å, b = 12.179 Å, c = 6.852 Å and β = 106.37° (Kolitsch et al., Acta Crystallographica C, 2006; COD 2015696). The relaxed volume is 0.6% larger. In the measured cell, the relaxed fractional coordinates put every atom within 0.03 Å of its measured place.", "Measured: volume 13.51 Å³/atom (293 K, diffraction)."], "structure": {"cell": {"a": 5.414, "b": 12.2, "c": 6.867, "beta": 106.5}, "sites": [["Ba", "2e", 0.2381, 0.25, 0.4827], ["Y", "4f", 0.1581, 0.599, 0.1842], ["Si", "2e", 0.418, 0.25, 0.0119], ["Si", "4f", 0.3045, 0.5615, 0.7135], ["O", "2e", 0.1249, 0.25, 0.8656], ["O", "2e", 0.6281, 0.25, 0.8858], ["O", "4f", 0.1032, 0.5506, 0.8514], ["O", "4f", 0.1637, 0.6229, 0.5033], ["O", "4f", 0.4326, 0.0547, 0.6903], ["O", "4f", 0.4523, 0.1428, 0.1613]], "relaxed_in": "r²SCAN", "before_relaxation": {"source": "a measured one from the Crystallography Open Database", "space_group": "P2_1/m", "cell": {"a": 5.399, "b": 12.179, "c": 6.852, "beta": 106.37}, "sites": [["Ba", "2e", 0.2392, 0.25, 0.4801], ["Y", "4f", 0.158, 0.5989, 0.1843], ["Si", "2e", 0.4176, 0.25, 0.0108], ["Si", "4f", 0.3038, 0.5621, 0.7134], ["O", "2e", 0.1234, 0.25, 0.8656], ["O", "2e", 0.6277, 0.25, 0.8842], ["O", "4f", 0.1002, 0.5519, 0.8511], ["O", "4f", 0.1652, 0.6235, 0.503], ["O", "4f", 0.4308, 0.0545, 0.6907], ["O", "4f", 0.4517, 0.1429, 0.1603]]}}, "notes_on_the_results": {"notes": ["Through its 12 O, Ba shares faces with 2 Y, edges with 2 Ba, 2 Y and 6 Si, and corners with 4 Y and 2 Si. Through its 6 O, Y shares a face with 1 Ba, edges with 1 Ba and 2 Y, and corners with 2 Ba and 6 Si. Through its 4 O, Si1 shares edges with 2 Ba, and corners with 4 Y and 2 Si (Si–O–Si 136°). Through its 4 O, Si2 shares edges with 2 Ba, and corners with 1 Ba, 4 Y and 1 Si (Si–O–Si 136°).", "The relaxed crystal is itself among the listed phases, one from the Materials Project, and the Materials Project or the COD lists a sample in its space group.", "No moments survive from a start with parallel spins.", "The band gap is indirect, from the zone-boundary point k = (0, 0, 0.5) to Γ. The least direct gap lies at Γ. Here k is in the reciprocal axes of the conventional cell."]}, "run_times": {"relaxation_and_ground_state": ["The learned potential PET-MAD, first guess at the structure, which DFT may not use (32 atoms): 14 s on 4 vCPUs (AMD EPYC).", "r²SCAN single point, 2 runs (32 atoms): 12 s (24 k-points, spin-polarised) and 16 s (105 k-points) on 16 vCPUs (AMD EPYC).", "r²SCAN relaxation (32 atoms, 24 k-points, 5 steps): 15 s on 16 vCPUs (AMD EPYC).", "r²SCAN single point with band energies, 3 runs (32 atoms, 24 k-points): from 10 s (bands at 10 k-points) to 22 s (bands at 81 k-points) on 16 vCPUs (AMD EPYC), summing to 44 s.", "Together these used 24 vCPU-minutes."]}}